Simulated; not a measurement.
{"formula": "BaLaMgSbO6", "space_group": "F-43m", "property": "spin–orbit splittings at the band edges", "method": {"name": "r²SCAN with spin–orbit coupling", "program": "dft", "known_error": "In our tests on 11 semiconductors with no atom heavier than tellurium, r²SCAN's split-off energies were typically 5% under the measured ones (in Carrier and Wei, arXiv:cond-mat/0403409), while its gaps are usually too narrow, and its spin splittings have had only one test against measurement (Sakano et al., arXiv:1205.3005)."}, "notes": ["The bands, and so the gap, were made self-consistent with spin–orbit coupling, with no atom moved.", "The remaining notes are on the crystal's structure and ground state.", "The gap in r²SCAN is typically 20 to 30% too narrow, by our tests."], "caution": "The crystal's structure or ground state is in some doubt; see the notes after the results.", "structure": {"cell": {"a": 8.038}, "sites": [["Ba", "4a", 0, 0, 0], ["La", "4b", 0.5, 0.5, 0.5], ["Mg", "4c", 0.25, 0.25, 0.25], ["Sb", "4d", 0.75, 0.75, 0.75], ["O", "24g", 0.5048, 0.25, 0.25]], "relaxed_in": "r²SCAN", "starting_structure": "a calculated one from the Alexandria database"}, "values": {"r²SCAN_gap_without_the_coupling_eV": 3.94, "r²SCAN_gap_with_the_coupling_eV": 3.85, "valence_top_at": "Γ", "conduction_bottom_at": "W", "valence_split_off_energy_eV": 0.018, "valence_spin_splitting_meV": 0, "conduction_spin_splitting_meV": 22}, "ground_state": {"method": "r²SCAN", "program": "dft", "energy_above_hull_meV_per_atom": 50, "magnetic_order": "none"}, "notes_on_the_results": {"notes": ["Without the coupling, the valence edge at Γ is a threefold level. With it, the edge there is fourfold, counting spins, and a twofold level lies 18 meV lower, which is the split-off energy.", "Without the coupling, the conduction edge at L has three levels within 7.8 meV. With it, the second pair of levels there lies 4.0 meV higher than the first, and the third 88 meV higher. The closest fit to one threefold level has a split-off energy of 86 meV, with the reverse of the coupling's sign in p orbitals. That doesn't count as a value, since they may be unrelated f levels of La.", "Spins at the valence edge: the band's two branches lie within 1 meV of each other. At Γ the level is fourfold, or nearly, so no one linear coefficient describes it.", "Spins at the conduction edge: the band's two branches lie 22 meV apart. The edge is a valley away from the k-points at which time reversal makes them meet, so it has no linear coefficient.", "The remaining notes are on the crystal's structure and ground state.", "The crystal lies 50 meV per atom above another structure of this formula, one from our own calculations in space group P2_1/m."]}, "run_times": {"this_property": ["r²SCAN+SOC single point with band energies (10 atoms, 4×4×4 k-mesh, with a search for the band edges over many further k-points): 13 s on 16 vCPUs (AMD EPYC)."]}}